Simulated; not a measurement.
{"formula": "Cd(N2H5)2(SO4)2", "space_group": "P-1", "property": "band gap under pressure", "method": {"name": "r²SCAN+rVV10, from cells of slightly less and more volume with the shape and atoms relaxed, at 0 K", "program": "dft", "known_error": "In our tests of r²SCAN on nine mostly stiff crystals without moments, the gap's dE/d ln V was on average 1.0 eV from the measured one and its dE/dP 7 meV per GPa, though a soft crystal's error per GPa can be many times that."}, "notes": ["Its molecules, chains or layers are only weakly bound to one another, so the modulus, and any slope per GPa, is rough.", "The remaining notes are on the crystal's structure and ground state.", "The gap in r²SCAN+rVV10 is typically 20 to 30% too narrow, by our tests."], "caution": "The crystal's structure or ground state is in some doubt; see the notes after the results.", "structure": {"cell": {"a": 5.494, "b": 5.816, "c": 7.297, "alpha": 92.7, "beta": 103.32, "gamma": 99.73}, "sites": [["Cd", "1a", 0, 0, 0], ["N", "2i", 0.0792, 0.8178, 0.275], ["N", "2i", 0.2775, 0.6817, 0.2857], ["H", "2i", 0.08, 0.2954, 0.7113], ["H", "2i", 0.1368, 0.9282, 0.3962], ["H", "2i", 0.2332, 0.5628, 0.1694], ["H", "2i", 0.3029, 0.5975, 0.4096], ["H", "2i", 0.4439, 0.7973, 0.286], ["S", "2i", 0.3535, 0.731, 0.7774], ["O", "2i", 0.1523, 0.6935, 0.8852], ["O", "2i", 0.3091, 0.5236, 0.6391], ["O", "2i", 0.3346, 0.944, 0.6754], ["O", "2i", 0.3935, 0.2482, 0.0908]], "relaxed_in": "r²SCAN+rVV10", "starting_structure": "a measured one from the Crystallography Open Database"}, "values": {"gap_slope_with_pressure_meV_per_GPa": 64.9, "gap_slope_with_log_volume_eV": -2.59, "least_direct_gap_slope_with_log_volume_eV": -4.33, "hydrostatic_bulk_modulus_GPa": 39.9}, "ground_state": {"method": "r²SCAN+rVV10", "program": "dft", "energy_above_hull_meV_per_atom": 98, "band_gap_eV": 5.12, "magnetic_order": "none"}, "notes_on_the_results": {"notes": ["With 2% less and more volume (steps of 0.02 in ln V), and the shape and atoms relaxed, the pressure changes by +0.83 and −0.77 GPa, which is a bulk modulus of 39.9 GPa. Each 1% of volume changes a by 0.14%, b by 0.54% and c by 0.32%, and the angles too.", "The r²SCAN+rVV10 gap changes by +51 meV when squeezed and by −52 meV when stretched, so dE/d ln V is −2.59 eV and dE/dP is 64.9 meV per GPa.", "The least direct gap changes by +86 meV when squeezed and by −87 meV when stretched, so its dE/d ln V is −4.33 eV and its dE/dP is 108.4 meV per GPa.", "The remaining notes are on the crystal's structure and ground state.", "Learned potentials relaxed some other structures of this formula and put them higher, and DFT didn't calculate them, so one may still be lower."]}, "run_times": {"this_property": ["r²SCAN+rVV10 relaxation in a fixed cell, 11 runs (25 atoms, 196 k-points): from 15 s (2 steps) to 35 s (6 steps) on 16 vCPUs (AMD EPYC), summing to 4.5 min.", "r²SCAN+rVV10 single point with band energies, 3 runs (25 atoms): from 7 s to 11 s (both of those: 48 k-points, bands at 81 k-points) on 16 vCPUs (AMD EPYC), summing to 26 s.", "Together these used 80 vCPU-minutes."]}}